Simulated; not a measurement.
{"formula": "Zr2Mn3Ga", "space_group": "R-3m", "property": "magnetic moments under pressure", "method": {"name": "r²SCAN, from cells of slightly less and more volume with the shape and atoms relaxed, at 0 K", "program": "dft", "known_error": "In our tests of r²SCAN on three strongly magnetic metals, the net moment's fall with pressure was within 12% of the measured one in two of them, but three times too small in YFe₂, and in 29 crystals whose d ln m/d ln V was 1 or more, another meta-GGA found no magnetic order in half, and typically differed by a factor of two in the rest."}, "notes": ["r²SCAN can give V, Cr or Mn moments that are too large, or that the real metal lacks, and may then make it far too soft. In one test, on ten metals in which a third or more of the atoms were of those elements and had at least 1 μB, three bulk moduli were 24 to 43% below the measured ones, and the rest within 18%.", "The remaining notes are on the crystal's structure and ground state.", "r²SCAN can give a metal moments that are too large, or that the real one lacks, and can choose the wrong order.", "r²SCAN's large moments on Mn made several metals' volumes over 5% too large in our tests."], "caution": "The crystal's structure or ground state is in some doubt; see the notes after the results.", "values": {"log_moment_slope_with_log_volume": 1.12, "hydrostatic_bulk_modulus_GPa": 91.4}, "structure": {"cell": {"a": 5.227, "c": 12.796}, "sites": [["Zr", "6c", 0, 0, 0.3793], ["Mn", "9d", 0.5, 0, 0.5], ["Ga", "3a", 0, 0, 0]], "relaxed_in": "r²SCAN", "starting_structure": "a calculated one from the Alexandria database"}, "ground_state": {"method": "r²SCAN", "program": "dft", "energy_above_hull_meV_per_atom": 23, "magnetic_order": "antiferromagnetic"}, "notes_on_the_results": {"notes": ["With 2% less and more volume (steps of 0.02 in ln V), and the shape and atoms relaxed, in the same magnetic order, the pressure changes by +1.90 and −1.76 GPa, which is a bulk modulus of 91.4 GPa. Each 1% of volume changes a by 0.36% and c by 0.27%.", "The integral of the spin density's size, which is 1.96 μB per atom, changes by −2.30% when squeezed and by +2.19% when stretched, so d ln m/d ln V is 1.12.", "The remaining notes are on the crystal's structure and ground state.", "Another structure of this formula, one built by analogy with a form of Zr₂Fe₃Ga, in space group P6_3/mmc, lies 18 meV per atom below the crystal.", "A non-collinear magnetic order, of which none was calculated, is likely to be lower.", "In its magnetic order, a distortion strains the crystal by up to 1.9% and shifts atoms by up to 0.02 Å, which is averaged out in the structure that is given."]}, "run_times": {"this_property": ["r²SCAN relaxation in a fixed cell, 7 runs (12 atoms, 480 k-points, spin-polarised): from 28 s (1 step) to 80 s (2 steps) on 16 vCPUs (Intel Xeon), summing to 5.7 min."]}}